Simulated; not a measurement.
{"formula": "Ni8GaP2", "space_group": "P-1", "property": "optical response and colour of a metal", "method": {"name": "r²SCAN", "program": "dft", "known_error": "In our tests on 21 metals, its reflectance near 633 nm missed the measured one by 4 percentage points in the median, but by 19 to 28 in copper, TiN and AuAl₂, and in an earlier test by 38 in VN."}, "notes": ["The spectrum is that of independent particles, without local fields or spin–orbit coupling. The free electrons' damping isn't calculated, but taken as 0.1 eV. The transitions between bands are smeared by 0.1 eV, and their lifetimes, which would smooth peaks and dips, are left out.", "A reflectance is a flat surface's at normal incidence, and the colour is that of its mirror reflection in daylight. They and ε are means over polarisations. The film is free-standing and has that mean ε, and the sunlight is AM1.5G. The sphere is far smaller than the wavelength, and a value for a range is a mean over photon energy.", "The lowest plasmon is taken as the first energy at which ε₁ rises through zero with an ε₂ under 2, or under 5 if that zero is sharp. The strongest peak of energy loss can lie far higher. Over 8 eV ε₁ often grazes zero, so the plasmon can be many eV wide, and another zero could have counted. Its energy hasn't been tested against measurement."], "structure": {"cell": {"a": 4.325, "b": 4.91, "c": 6.421, "alpha": 109.91, "beta": 104.7, "gamma": 97.61}, "sites": [["Ni", "2i", 0.1496, 0.8997, 0.3572], ["Ni", "2i", 0.2043, 0.4249, 0.3762], ["Ni", "2i", 0.2485, 0.5794, 0.9752], ["Ni", "2i", 0.3856, 0.8986, 0.7664], ["Ga", "1a", 0, 0, 0], ["P", "2i", 0.3831, 0.3116, 0.6801]], "relaxed_in": "r²SCAN", "starting_structure": "a calculated one from the Alexandria database"}, "values": {"unscreened_plasma_energy_of_free_electrons_eV": 3.29, "least_unscreened_plasma_energy_over_polarisations_eV": 2.69, "polarisation_of_plasmon_and_onset": "in the direction in which the crystal conducts best", "lowest_plasmon_eV": 19.87, "interband_onset_eV": null, "reflectance_percent": {"450 nm": 48, "550 nm": 52, "633 nm": 55, "650 nm": 56}, "permittivity_at_633_nm": {"ε1": -2.9, "ε2": 18}, "interband_ε2": {"0.5 eV": 80, "0.75 eV": 54, "1 eV": 40, "1.25 eV": 31, "1.5 eV": 26, "2 eV": 17, "3 eV": 11, "5 eV": 7.7}, "plasmonic_quality_−ε1/ε2_at_633_nm": 0.17, "colour_CIELAB": {"L*": 77, "a*": 1, "b*": 4, "C*": 4}, "sunlight_absorbed_by_an_opaque_piece_percent": 41, "daylight_through_a_10_nm_film_percent": 28, "width_of_hyperbolic_range_eV": 0.0, "absorption_of_a_small_sphere_in_water_um2_per_um3": {"400 to 700 nm": 18, "700 to 1350 nm": 5.2}, "mean_interband_ε2_from_800_to_2500_nm": 43}, "ground_state": {"method": "r²SCAN", "program": "dft", "energy_above_hull_meV_per_atom": 63, "magnetic_order": "none"}, "notes_on_the_results": {"notes": ["The free electrons' plasma energy is 3.29 eV (4.0 at 3° from a, 3.1 nearly perpendicular to the ab plane and 2.7 at 9° from b). The plasmon is given for light polarised in the direction in which the crystal conducts best. That polarisation's ε₁ first rises through zero at 3.28 eV, but with an ε₂ of 10 that is too damped to count as a plasmon. The lowest zero that is sharp, or has little loss, is the plasmon at 19.87 eV.", "For light polarised in the direction in which the crystal conducts best, the ε₂ of the transitions between bands is already over 1 at 0.3 eV, the lowest energy that is looked at, so no onset is given. A clear window, in which it stays under 1 just above the plasmon, is looked for only where the plasmon lies under 5 eV.", "At 633 nm, depending on the polarisation, the reflectance runs from 54 to 57%, a contrast of 3 points.", "The absorption of a small sphere of it in water has no strong, clear peak between 0.5 and 5 eV, but rises to 59 μm² per μm³ by 5 eV. The sphere's plasmon needs ε₁ near −3.5 and a small ε₂.", "From 4.27 eV to 5.68 eV, ε₁ is negative for one polarisation and positive for another, and that is the widest of several such stretches. But to count as hyperbolic it has to be larger in size than ε₂ in both, and no such range is 0.05 eV wide. Within that stretch it comes nearest at 5.16 eV, where ε is −0.79 + 7.0i at 27° from b and 0.57 + 7.5i at 42° from a."]}, "run_times": {"this_property": ["r²SCAN single point with independent-particle optics (11 atoms, 560 k-points, 280-point k-mesh for the optics, 166 bands, k·p interpolation between the k-points): 72 s on 16 vCPUs (AMD EPYC)."]}}